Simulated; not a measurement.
{"step": "SiCl2F* → SiClF* + Cl*", "face": "C54-TiSi₂(111)", "about": "Part of a network of reactions for the thermal atomic layer deposition of TiSi2 on itself. The slab was cut from the crystal at rev-vdW-DF2's lattice (a = 4.805, b = 8.267, c = 8.541 Å), and is 6.9 Å thick, with its lowest 42% of atoms held and Si outermost. In rev-vdW-DF2 it had the lowest surface energy of 26 endings of 9 low-index faces that aren't polar, each in its smallest cell, at chemical potentials midway between those of the film's equilibria with its two neighbouring solids. In rev-vdW-DF2's tests of this slab with Cl, CO and an adatom, a finer k-mesh than the energies' moved an energy of adsorption by up to 0.01 eV (1.1%), a wider cell (where the site was the same) by 0.006 eV (0.5%), and more held layers by 0.04 eV (3.5%), where the percentages are of those energies' mean size. The film is taken to be this form of the crystal, though it may grow in another, or be amorphous.", "method": "Plane-wave PAW DFT in our DFT code. rev-vdW-DF2 made the structures and vibrations, from starts that learned potentials proposed, and r²SCAN+rVV10, optB88-vdW and RPBE are single points on those structures. optB88-vdW is close kin to rev-vdW-DF2, so their agreement shows little, and RPBE has no dispersion, so it binds large fragments too weakly. A star marks what is adsorbed. Each fragment is alone in its cell on a clean face, where a film that grows is crowded and rough. Energies are electronic, with no zero-point energy unless they say so. The slab is Ti24Si48, with its lowest 30 atoms held, in a cell of 1.36 nm² by 22.5 Å, with a dipole correction. Its k-mesh is 2×2 shifted for structures and 3×3 for energies, which are extrapolated from a Gaussian smearing of 0.2 eV. Each energy had a search for lower electronic states. rev-vdW-DF2's also tested for a magnet, and the other methods have spin only where it found one. Wavenumbers are with the slab held still, so by the reduced mass the stretch of a bond to one of its atoms is too low, by up to about half where that atom is much the lighter. Reactants and products are each at their lowest found, and apart, from runs that aren't among those timed here. Atoms count as bonded within 1.22 times the sum of their covalent radii plus 0.1 Å, and hollows of different stacking aren't told apart.", "search": "The learned potential PET-MAD began 18 scans and 40 guesses with the bonds half made, and refined the lowest, which it also tried at 24 other places. Another learned potential climbed from 32 copies of the lowest tops. DFT tried 3 of the lowest paths, and a lower one may exist. Moves between sites and conformers are taken to be faster than the step. One calculator jumped between all these structures, which is the likely cause of any warning on its trajectory's energy.", "known_errors": ["Against 15 barriers of small molecules on Ru, Rh, Ir and NiAl, derived from measurements (three are those of functionals that match molecular beams, one of them RPBE), the mean absolute error was 0.41 eV (46% of the mean size) in rev-vdW-DF2, 0.50 (55%) in r²SCAN+rVV10, 0.35 (39%) in optB88-vdW and 0.16 (18%) in RPBE. On average rev-vdW-DF2 put the 7 from the gas 0.56 eV (77%) too low, the 5 splittings on the surface 0.29 eV (31%) too low and the 3 recombinations 0.28 eV (22%) too high. In rev-vdW-DF2, 29 differences between them of over 0.2 eV (0.87 on average) were 58% off, and 86% had the right sign. So rev-vdW-DF2 missed our pass mark (0.2 eV and 25%, with differences under 50% off and 85% right in sign). RPBE met it. Trends between faces are barely tested. No measured case had a halogen, a precursor or a large ligand, or was on Mo or a silicide.", "A random 162 steps were searched again on PET-MAD alone, about three times as hard and from another seed. In rev-vdW-DF2 its top was over 0.1 eV lower (about 14% of a typical barrier) in 24, and that much higher in 11. Only 10 of the lower ones were converged saddles that lead to the products, and those were at most 0.5 eV lower.", "As a test of the program alone, VASP made r²SCAN+rVV10 single points on the same structures for 1099 steps of smaller fragments without spin. Its barriers differed from our DFT code's by a mean 0.004 eV (0.6% of their mean size), and by at most 0.03."], "outcome": "The top is a saddle that was converged on DFT's forces, with a negative curvature along its mode. DFT relaxations from its two sides gave the structures before and after it. Those could stop at 0.05 eV/Å, so either may be a shelf and no true minimum.", "top_above_the_reactants_eV": {"rev-vdW-DF2": 0.23, "r²SCAN+rVV10": 0.22, "optB88-vdW": 0.25, "RPBE": 0.15, "range": "0.10 eV, 47% of their mean size (0.03 eV without RPBE)"}, "reaction_energy_eV": {"rev-vdW-DF2": 0.14, "r²SCAN+rVV10": 0.16, "optB88-vdW": 0.2, "RPBE": 0.16, "range": "0.06 eV, 36% of their mean size (0.06 eV without RPBE)", "signs": "agree"}, "rates": {"about": "By transition-state theory, at kT/h over the highest in free energy of the top and the two sides, with no tunnelling, diffusion or count of equivalent paths. Where two fragments meet, a constant is per site, and is to be multiplied by both coverages. The adsorbate's atoms vibrate harmonically on a rigid slab, with imaginary modes and those under 50 cm⁻¹ raised to that, which understates the entropy of what is loosely bound.", "°C": [200, 300, 400], "forward": {"rev-vdW-DF2_zero_point_change_to_the_top_eV": -0.01, "rev-vdW-DF2_prefactor_over_the_top_at_300_°C_per_s": "4.2e+12", "log10_rate_constant_per_s": {"rev-vdW-DF2": [10.3, 10.8, 11.1], "r²SCAN+rVV10": [10.4, 10.8, 11.1], "optB88-vdW": [10.1, 10.5, 10.9], "RPBE": [11.2, 11.4, 11.6], "range": [1.1, 0.9, 0.7], "range_without_RPBE": [0.3, 0.3, 0.2]}}, "backward": {"rev-vdW-DF2_zero_point_change_to_the_top_eV": 0.0, "rev-vdW-DF2_prefactor_over_the_top_at_300_°C_per_s": "2.1e+12", "log10_rate_constant_per_s": {"rev-vdW-DF2": [11.4, 11.6, 11.7], "r²SCAN+rVV10": [11.6, 11.7, 11.8], "optB88-vdW": [11.8, 11.9, 11.9], "RPBE": [12.5, 12.4, 12.4], "range": [1.1, 0.8, 0.7], "range_without_RPBE": [0.4, 0.3, 0.2]}}}, "in_rev-vdW-DF2": {"apart": {"SiCl2F*": "Si to 1 Si and 1 Ti", "Cl*": "Cl to 1 Si and 1 Ti", "SiClF*": "Si to 2 Si and 1 Ti"}, "along_the_path": {"before": {"eV_against_the_top_on_the_structures_mesh": -0.23, "parting_Si2–Cl3_Å": 2.13, "bonded": "Si to 1 Si and 1 Ti"}, "top": {"eV_against_the_top_on_the_structures_mesh": 0.0, "parting_Si2–Cl3_Å": 3.82, "bonded": "Si to 1 Si and 1 Ti; Cl to 1 Si"}, "after": {"eV_against_the_top_on_the_structures_mesh": -0.01, "parting_Si2–Cl3_Å": 4.33, "bonded": "Si to 2 Si and 1 Ti; Cl to 1 Si and 1 Ti"}}, "at_the_top": {"bonds_to_the_slab_Å": {"Si2–Ti(s)": [2.46], "Si2–Si(s)": [2.55], "Cl3–Si(s)": [2.15]}, "own_bonds_Å": {"F1–Si2": 1.61, "Si2–Cl4": 2.08}, "bader_charge_e": -0.91, "bader_charges_e": {"F1": -0.85, "Si2": 1.39, "Cl3": -0.71, "Cl4": -0.73}, "work_function_eV": {"clean": 4.68, "with_it": 5.06}, "d_band_centre_of_the_bonded_atoms_when_clean_eV": 1.13, "largest_move_of_a_slab_atom_Å": 0.14, "wavenumbers_cm-1": "15 34 52 62 84 124 169 230 277 285 514 816", "structure_Å": "F1 0.00 0.00 2.57; Si2 0.67 -0.93 1.43; Cl3 2.53 2.36 1.96; Cl4 1.45 -2.47 2.58; Ti(s) 0.63 -0.36 -0.96; Si(s) -1.08 -2.11 0.00; Si(s) 1.86 1.68 0.04"}}, "doubts": ["Some of these results are doubtful; see the notes after them."], "notes_on_the_results": {"doubts": ["On a rigid slab the saddle has no imaginary mode, so its lowest one is left out of the rates."]}, "run_times": ["a search for a fragment's poses with the learned potential PET-MAD (76 atoms): 384 s on 16 vCPUs (AMD EPYC).", "a search for a step's saddles with the learned potential PET-MAD (76 atoms): 580 s on 16 vCPUs (AMD EPYC).", "rev-vdW-DF2 search for a saddle and its ends in our DFT code, with the learned potential PET-MAD choosing the steps, 2 runs (76 atoms): 239 to 719 s each on 16 vCPUs (AMD EPYC).", "rev-vdW-DF2 relaxation of a slab in our DFT code (72 atoms): 25 s on 16 vCPUs (AMD EPYC).", "rev-vdW-DF2 single point on a slab in our DFT code, with a search for lower electronic states, 3 runs (72 to 76 atoms): 15 to 343 s each on 16 vCPUs (AMD EPYC).", "r²SCAN+rVV10 single point on a slab in our DFT code, with a search for lower electronic states, 2 runs (72 to 76 atoms): 68 to 148 s each on 16 vCPUs (AMD EPYC).", "optB88-vdW single point on a slab in our DFT code, with a search for lower electronic states, 2 runs (72 to 76 atoms): 23 to 43 s each on 16 vCPUs (AMD EPYC).", "RPBE single point on a slab in our DFT code, with a search for lower electronic states, 2 runs (72 to 76 atoms): 31 to 50 s each on 16 vCPUs (AMD EPYC).", "searches for saddles and their ends with a learned potential, and not DFT (76 atoms): 14 s on one shared H100.", "rev-vdW-DF2 force constants of an adsorbate by finite differences in our DFT code (76 atoms): 280 s on 16 vCPUs (AMD EPYC)."]}